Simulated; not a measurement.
{"formula": "Li7NbO6", "space_group": "R3", "property": "vacancy", "of": {"defect": "O vacancy", "site": ["O", "9b", 0.0486, 0.6771, 0.095], "charge": 0}, "method": {"name": "r²SCAN supercell, relaxed in a fixed cell", "program": "dft", "known_error": "In 25 pure metals the vacancy's energy was 0.3 eV from the measured one on average and up to 1.1 eV off, and O's in twelve oxides 0.8 eV and up to 1.9; no alloy or metallic compound was checked, and of magnetic compounds only two oxides, whose O vacancies were 0.3 and 0.9 eV too high."}, "notes": ["It is in a supercell of 112 atoms that repeats every 11.0 Å.", "In the compound the chemical potential of O is at most its element's, and wherever it is lower, the vacancy costs less by as much.", "Only the neutral defect was calculated, though in a crystal with a gap a charged one may cost less.", "An element's sites are numbered in the order in which the structure lists them.", "The remaining notes are on the crystal's structure and ground state.", "In a wide-gap oxide of Ti, V, Nb, Ta, Mo or W, the gap in r²SCAN is typically 0 to 15% below the measured edge of absorption, by our tests."], "structure": {"cell": {"a": 5.516, "c": 14.576}, "sites": [["Li", "3a", 0, 0, 0], ["Li", "9b", 0.0065, 0.3886, 0.4619], ["Li", "9b", 0.0151, 0.7278, 0.5645], ["Nb", "3a", 0, 0, 0.3477], ["O", "9b", 0.0486, 0.6771, 0.095], ["O", "9b", 0.0549, 0.3531, 0.932]], "relaxed_in": "r²SCAN", "starting_structure": "a calculated one from the Materials Project"}, "values": {"formation_energy_with_its_atom_put_in_its_element_eV": 6.87, "the_same_with_no_atom_moved_eV": 7.02, "element_as": "O₂ molecules", "change_of_net_moment_muB": 0.0}, "ground_state": {"method": "r²SCAN", "program": "dft", "energy_above_hull_meV_per_atom": 39, "magnetic_order": "none"}, "notes_on_the_results": {"notes": ["Of the sites that DFT relaxed, the cheapest is O1.", "Relaxing moves the nearest atoms: 4 Li by between 0.02 Å inwards and 0.12 Å outwards; 1 Nb by 0.07 Å outwards.", "The crystal's gap in r²SCAN is 4.27 eV, and the vacancy leaves 2.0 electrons in it, about 3.2 eV above the valence band.", "A learned potential (PET-OMat) gave DFT its first guesses, and found no other low minimum by pushing the atoms around this vacancy. Also relaxed: O2 from the undistorted crystal, 0.14 eV higher (its largest move is Li's 0.16 Å and its highest filled level lies about 3.3 eV above the valence band); O2 from its first guess, 0.22 eV higher (its largest move is Li's 1.66 Å, its shortest new contact is Li–O at 2.05 Å and its highest filled level lies about 3.5 eV above the valence band); O2 from a pushed guess, 0.28 eV higher (its largest move is Li's 1.80 Å, its shortest new contact is Li–O at 1.97 Å and its highest filled level lies about 3.6 eV above the valence band)."]}, "run_times": {"this_property": ["The learned potential PET-OMat, relaxations of a supercell with a vacancy (111 atoms, 2 defect positions): 3.2 min on 16 vCPUs (AMD EPYC).", "r²SCAN relaxation in a fixed cell, 7 runs (9 k-points): from 40 s (111 atoms, 7 steps) to 2.3 min (111 atoms, spin-polarised, 9 steps) on 16 vCPUs (AMD EPYC), summing to 8.5 min.", "r²SCAN single point, 13 runs (111 atoms): from 22 s (9 k-points) to 3.1 min (9 k-points, spin-polarised) on 16 vCPUs (AMD EPYC), summing to 19 min.", "r²SCAN single point, 2 runs (14 atoms): 9 s (72 k-points) and 11 s (128 k-points) on 4 vCPUs (AMD EPYC).", "Together these used 8.4 vCPU-hours.", "Its runs, timed or not, include those on the perfect crystal, but not any shared ones behind its element's energy."]}}